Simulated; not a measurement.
{"formula": "BaLaAuTeSe2", "space_group": "Cmcm", "property": "point defect", "of": {"defect": "Se vacancy"}, "method": {"name": "HSE06 supercell at one k-point, with the atoms held where r²SCAN+rVV10 left them after a search in PBEsol, and corrected for its size", "program": "VASP 6.6.1, with our DFT code for the band gap and the permittivities, and pydefect 0.10.1 for the correction", "known_error": "Seven anion vacancies' levels were 0.5 eV from measured ones on average."}, "notes": ["Charges from +2 to 0 were calculated, in a supercell of 48 atoms whose images lie 9.8 Å apart. There, at one mean-value k-point, away from Γ, VASP relaxed six defect structures with PBEsol, and then, with r²SCAN+rVV10, the best at each charge that the defect held. A relaxation stops, often at its first step in the second functional, once it is predicted to gain under 4 meV more in the first or 8 meV in the second, and that gain is counted. One that runs out of steps may have up to 50 meV left. The size correction (after Kumagai and Oba) uses a static permittivity of 12.3 to 19.6 by axis.", "Only the nearest neighbours are listed, so longer bonds may be left out.", "The remaining notes are on the crystal's structure and ground state.", "The gap in r²SCAN+rVV10 is typically 20 to 30% too narrow, by our tests."], "caution": "Some of these results are doubtful; see the notes after them.", "structure": {"cell": {"a": 4.371, "b": 14.642, "c": 11.563}, "sites": [["Ba", "4c", 0, 0.2272, 0.25], ["La", "4a", 0, 0, 0], ["Au", "4c", 0, 0.5272, 0.25], ["Te", "4c", 0, 0.9084, 0.25], ["Se", "8f", 0, 0.3656, 0.5664]], "relaxed_in": "r²SCAN+rVV10", "starting_structure": "a calculated one from the Open Quantum Materials Database"}, "values": {"host_band_gap_eV": 1.76, "stable_charges": [2, 0], "further_charges_may_be_stable": true, "transition_levels": [{"charges": "+2/0", "above_valence_band_eV": 0.43, "below_conduction_band_eV": 1.33}]}, "ground_state": {"method": "r²SCAN+rVV10", "program": "our DFT code", "energy_above_hull_meV_per_atom": 62, "magnetic_order": "none"}, "notes_on_the_results": {"notes": ["VASP then ran HSE06 on three of the defect's structures and on the perfect cell, with the atoms held. Those are the states that were stable in r²SCAN or might become so, and the hybrid hasn't tested any other charge. The valence-band top is the perfect cell's highest level, moved by r²SCAN's step from its k-point to the true top, and the gap of 1.8 eV is HSE06's by our DFT code. These values leave out spin–orbit coupling, which narrows the ground state's gap by 0.08 eV.", "As the Fermi level rises through the gap, the defect's charge goes from +2 to 0. (+2/0) lies 0.43 eV above the valence-band top and 1.33 eV below the conduction-band bottom. It takes more than one electron at once (negative U), and there the charge +1 lies 0.15 eV higher. No negative state was found to be stable in the gap.", "Counting from the valence-band top, the study from r²SCAN+rVV10's energies, in the same gap, has (+2/0) at 0.22 eV.", "At a charge of +2, its nearest Au (at first 2.64 Å away) moves about 0.5 Å outwards, and its 2 nearest La (at first 3.04 Å away) move about 0.3 Å outwards. At a charge of 0, one Au atom nearby moves 1.0 Å towards the site, and then has 1 Se at 3.10 Å, 2 La at 3.12 to 3.15 Å, 2 Te at 3.16 Å and 2 Ba at 3.37 to 3.44 Å.", "Much of the conduction-band bottom lies on La, whose 4f levels r²SCAN+rVV10 misplaces, so the defect's levels are less sure than usual. No run was made at a negative charge, since the search stops where PBEsol shows no level of the defect's own for more electrons, so such a state isn't ruled out."]}, "run_times": {"this_property": ["Our DFT code, r²SCAN single point, 2 runs (12 atoms): 12 s (24 k-points) and 22 s (120 k-points) on 4 vCPUs (AMD EPYC).", "Our DFT code, r²SCAN single point with band energies (12 atoms, 24 k-points, bands at 57 k-points): 11 s on 16 vCPUs (AMD EPYC).", "Our DFT code, r²SCAN single point with band energies (12 atoms, 24 k-points, bands at 12 k-points): 21 s on 4 vCPUs (AMD EPYC).", "Our DFT code, HSE06 single point with band energies (12 atoms, 48 k-points, bands at 1 k-point): 3.9 min on 16 vCPUs (AMD EPYC).", "Our DFT code, r²SCAN single point with band energies (12 atoms, 81 k-points, bands at 4 k-points): 19 s on 4 vCPUs (AMD EPYC).", "Our DFT code, r²SCAN DFPT Γ-point phonons, permittivity and Born charges with their ground state (12 atoms, 80 k-points, further k-points of its own for the field's response): 1.8 min on 16 vCPUs (AMD EPYC).", "pydefect, finite-size charge corrections, 8 runs: 2 to 3 s each on 4 vCPUs, summing to 17 s.", "Its runs, timed or not, include those on the perfect crystal, and the semilocal search for the defect's structures."]}}